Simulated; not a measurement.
{"formula": "PdSnAs2", "space_group": "C2/m", "property": "electric field gradients and quadrupole couplings", "method": {"name": "r²SCAN", "program": "dft", "known_error": "In our tests on 74 crystals, 83 quadrupole couplings of various elements lay typically 10% from the measured ones, and within 25% four times in five, though small ones can be far off."}, "notes": ["The gradients are for atoms at rest. Vzz is the tensor's principal value of largest size. A coupling is the size of eQVzz/h, for the isotope's tabulated quadrupole moment Q (Stone, IAEA, INDC(NDS)-0833, 2021).", "Spin–orbit coupling is left out, which can move the gradients at and beside Sn. In our tests it moved some heavy elements' by next to nothing, and Bi's in Bi₂Se₃ by over half."], "caution": "Some of these results are doubtful; see the notes after them.", "structure": {"cell": {"a": 11.522, "b": 3.631, "c": 4.178, "beta": 108.08}, "sites": [["Pd", "2a", 0, 0, 0], ["Sn", "2d", 0, 0.5, 0.5], ["As", "4i", 0.2273, 0, 0.1702]], "relaxed_in": "r²SCAN", "starting_structure": "a calculated one from the Alexandria database"}, "values": {"sites": {"Pd": {"Vzz_1e21_V_per_m2": null}, "Sn": {"Vzz_1e21_V_per_m2": 20.2, "asymmetry": 0.4}, "As": {"Vzz_1e21_V_per_m2": -11.6, "asymmetry": 0.26, "Vzz_axis": "towards a neighbouring Pd", "isotope": "75As", "quadrupole_coupling_size_MHz": 87.3, "highest_NQR_line_MHz": 44.1}}}, "ground_state": {"method": "r²SCAN", "program": "dft", "energy_above_hull_meV_per_atom": 62, "magnetic_order": "none"}, "notes_on_the_results": {"notes": ["In 10²¹ V/m², Vzz comes out as −10.3 (asymmetry 0.03) at Pd. That isn't given as a value, since it's what is left of large parts that cancel, on which our codes have disagreed.", "By Löwdin's projections, As's p orbital along the axis of Vzz holds 1.28 electrons, and the two across it 1.04 each on average. These counts move charge from anions to cations, so they compare only between sites with like neighbours, and to about 0.03 electron. In our tests such counts followed large changes of a gradient, but not always those of about 10%.", "At Sn, a coarser mesh of k-points may change the gradient by up to a quarter, or by 0.04 × 10²¹ V/m² where it is small."]}, "run_times": {"this_property": ["r²SCAN single point with electric field gradients, 2 runs (4 atoms): 17 s (5,184 k-points) and 51 s (12,800 k-points) on 16 vCPUs (AMD EPYC).", "r²SCAN single point (4 atoms, 2,560 k-points): 20 s on 16 vCPUs (AMD EPYC).", "Together these used 23 vCPU-minutes."]}}